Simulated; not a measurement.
{"film": "amorphous In–Ga–Zn oxide (In:Ga:Zn = 1:3:2)", "defect": "one H in an oxygen vacancy", "method": "Plane-wave PAW DFT in VASP 6.6.1, with the potentials In_d, Ga_d_GW, Zn, O and H, at 450 eV, in a periodic amorphous cell of about 72 metal atoms, made self-consistent at the one k-point (¼, ¼, ¼). Each run begins with a rough one in PBEsol, which in a charged cell gives a BRMIX warning, as it starts from neutral atoms. Every run is a single point at a structure that r²SCAN relaxed in our DFT code, in a cell that a learned potential had quenched. A defect's structure is a minimum from a search about one site. It needn't be the lowest there, nor its charge the stable one. The cell has one defect for about 100 O, and a uniform background cancels any charge. Its O are matched to the perfect film's by the least movement, which also names any vacant site, and a distance from the defect is from the nearest of that site and its H. r²SCAN and LAK are meta-GGAs, and HSE06 is a screened hybrid. A quadrupole coupling, as NMR sees it, is C_Q = eQV_zz/h, where V_zz is the largest principal value in size of the electric field gradient at the nucleus, with the atoms at rest and no spin. η is that tensor's asymmetry, from 0 to 1, and near 1 the sign of C_Q means little. Q is 2.85783 for ²H, −25.58 for ¹⁷O, 772 for ¹¹⁵In, 107 for ⁷¹Ga and 122 for ⁶⁷Zn, in mb (Pyykkö, Mol. Phys. 116, 1328, 2018), the last good to 8%. The cores are frozen, so their polarisation is left out. The atoms described are any H, any hydroxyl's O, the nearest metal to any H on metal and, where electrons are trapped, the nearby metal or pair of metals whose spheres gain most s electrons in r²SCAN. Beside an H, those must also match the metals that hold the electrons in our DFT code. If that leaves no O or no metal, the most changed one is added, which is that within 4 Å whose 1s level the defect moves most, up or down. In, Ga and Zn count as bonded to O within 2.65, 2.35 and 2.5 Å, and to H within 2.45, 2.2 and 2.25, and H to O within 1.3.", "film's_making": "The film is modelled by 8 cubic, periodic and stoichiometric cells of 168 atoms, with no surface and no hydrogen of their own. A learned potential cooled each from a melt, at 10 K/ps from 1,900 to 700 K, at no pressure. r²SCAN relaxed the cells to zero pressure, though a cube keeps a shear stress of about 1 GPa, and aged them: it put a vacancy (neutral, and +2) or a proton at each O, or a hydride beside each metal atom, relaxed, undid that and relaxed again, and kept any form that was over 0.04 eV lower with no O–O or metal–metal bond. A wider search can still find lower ones. A sputtered or ALD film isn't made so, and its structure may differ.", "known_errors": "Against PySCF's r²SCAN with all electrons in 11 small molecules, the gradients at In, Ga and Zn were on average 10 to 12% too small with the usual potentials, and 2 to 4% with semicore ones, which free the next s and p shells. With either they were about 4% too small at O, and 3% too large at H. In four cells of amorphous InGaZnO₄, semicore potentials raised In's by 10%, Ga's by 9% and Zn's by 4%. No value here is corrected for that. In five defects' cells with the usual potentials, a cutoff of 600 eV or four k-points moved an element's in r²SCAN by under 1% on average. No larger cell was tried, and no second code has repeated a film.", "lab_check": "Against seven measured couplings of Zn, Ga and O in crystalline oxides and hydroxides, r²SCAN's median miss was 20%, which misses our bar of 15%, LAK's 20% and HSE06's 18%. r²SCAN's were 20 to 26% too small at three Ga, 43% at the one Zn, and up to 17% too large at three O. With semicore potentials, which we tried afterwards, its median miss was 18%. We found none at In or H, or in a film.", "series": "Quadrupole couplings: single H atoms in oxygen vacancies in amorphous In–Ga–Zn oxide (In:Ga:Zn = 1:3:2)", "cell": {"name": "cell 5, site 165", "atoms_with_no_defect": "In12 Ga36 Zn24 O96", "side_Å": 12.89, "film's_density_g/cm³": 5.48}, "charge": "−1", "hydrogen_is": "H on metal", "metals_about_the_vacant_site_in_the_perfect_film": "Ga2Zn", "atoms_within_4_Å_of_the_defect_or_described_below,_by_their_numbers_in_this_cell,_xyz_in_Å": "the vacant site: 2.53 1.57 2.49; H 167: 0.00 0.00 0.00; Zn 58: 2.13 1.59 1.34; Ga 44: -1.37 0.72 -0.11; Ga 27: 2.27 3.16 3.19; O 76: 2.99 -0.10 1.73; Ga 38: 4.13 0.19 3.16; Ga 36: 1.61 0.18 -1.64; O 132: 1.71 1.72 -0.59; O 140: 1.84 -1.49 -0.85; O 104: 2.81 0.28 4.76; O 142: -2.27 -0.35 -1.43; O 144: -2.18 0.78 1.57; O 131: 5.16 1.81 3.47; O 141: 3.23 3.21 4.84; O 153: -1.77 2.27 -0.97; O 77: 0.41 0.17 -3.07; Zn 49: 0.92 0.16 4.74; Ga 41: -1.17 -0.78 -2.92; O 112: 0.65 3.82 3.94; O 74: 3.31 4.78 2.81; Ga 32: 0.81 -2.95 -1.47; O 162: -0.78 -2.43 -2.26; O 152: 0.27 -1.02 3.29; Zn 71: -1.43 -0.05 3.15; Zn 64: 4.96 3.78 3.98; O 126: 2.81 4.44 0.19; Zn 66: 3.55 -1.30 0.34; O 106: 5.74 -0.40 2.13; Ga 39: 3.60 2.03 6.16", "about_this_form": ["Its H is bonded as at charge +1, and metals nearby trap the two further electrons. Except in Ga-rich films with no In, such forms nearly always lie over their site's form at +1 in HSE06, even with the Fermi level at the conduction edge.", "The film doesn't go back once this defect is undone, so its changes include a lasting rearrangement."], "nuclei": [{"nucleus": "²H of atom 167", "is": "an H on metal", "neighbours_(and_how_many_O_each_metal_has)": "Ga at 1.55 Å (3 O); nearest O at 2.49 and 2.52 Å", "C_Q_MHz": {"r²SCAN": 0.076, "LAK": 0.08, "HSE06": 0.077}, "η": {"r²SCAN": 0.09, "LAK": 0.09, "HSE06": 0.1}}, {"nucleus": "¹⁷O of atom 140", "is": "the most changed O within 4 Å", "neighbours_(and_how_many_O_each_metal_has)": "Ga at 1.87 Å (4 O), Ga at 1.89 Å (4 O), Zn at 2.10 Å (4 O)", "from_the_defect_Å": 2.52, "in_the_perfect_film": "Ga at 1.81 Å (4 O), Ga at 1.82 Å (4 O)", "moved_from_there_Å": 0.57, "in_the_perfect_film_in_r²SCAN": {"C_Q_MHz": -5.16, "η": 0.99}, "C_Q_MHz": {"r²SCAN": 6.31, "LAK": 5.94, "HSE06": 6.49}, "η": {"r²SCAN": 0.71, "LAK": 0.73, "HSE06": 0.71}}, {"nucleus": "⁷¹Ga of atom 44", "is": "the nearest metal to an H on metal", "neighbours": "O at 1.82, 1.86 and 1.93 Å; H at 1.55 Å; nearest metal Ga at 3.20 Å", "from_the_defect_Å": 1.55, "in_the_perfect_film": "O at 1.81, 1.85, 1.86 and 1.91 Å; nearest metal Zn at 3.20 Å", "moved_from_there_Å": 0.26, "in_the_perfect_film_in_r²SCAN": {"C_Q_MHz": 12.8, "η": 0.9}, "C_Q_MHz": {"r²SCAN": -28.8, "LAK": -28.5, "HSE06": -29.5}, "η": {"r²SCAN": 0.89, "LAK": 0.9, "HSE06": 0.9}}, {"nucleus": "⁷¹Ga of atom 27", "is": "a metal with a share of the trapped electrons", "neighbours": "O at 1.90, 1.91 and 1.96 Å; nearest metal Zn at 2.43 Å", "from_the_defect_Å": 1.75, "in_the_perfect_film": "O at 1.81, 1.87, 1.88 and 1.88 Å; nearest metal Zn at 2.81 Å", "moved_from_there_Å": 0.23, "s_electrons_gained_in_r²SCAN": 0.13, "in_the_perfect_film_in_r²SCAN": {"C_Q_MHz": -18.4, "η": 0.48}, "C_Q_MHz": {"r²SCAN": -29.6, "LAK": -30.6, "HSE06": -31.2}, "η": {"r²SCAN": 0.46, "LAK": 0.44, "HSE06": 0.45}}, {"nucleus": "⁶⁷Zn of atom 58", "is": "a metal with a share of the trapped electrons", "neighbours": "O at 1.94 and 1.98 Å; nearest metal Ga at 2.43 Å", "from_the_defect_Å": 1.22, "in_the_perfect_film": "O at 1.93, 1.97, 2.00 and 2.03 Å; nearest metal Ga at 2.95 Å", "moved_from_there_Å": 1.58, "s_electrons_gained_in_r²SCAN": 0.12, "in_the_perfect_film_in_r²SCAN": {"C_Q_MHz": 18.3, "η": 0.86}, "C_Q_MHz": {"r²SCAN": 44.9, "LAK": 45.7, "HSE06": 45.9}, "η": {"r²SCAN": 0.24, "LAK": 0.25, "HSE06": 0.27}}], "other_atoms_within_4_Å": {"columns": "the atom (and its neighbours), its distance from the defect in Å, C_Q in MHz in the perfect film in r²SCAN, the same here in r²SCAN, LAK and HSE06, and η here in r²SCAN", "rows": ["O 76 (GaZn2, was InGaZn2) 1.90 2.08 4.61 4.25 4.80 0.50", "Ga 38 (5 O, was 6 O) 2.22 9.4 -10.9 -11.1 -11.5 0.67", "Ga 36 (4 O) 2.30 14.6 13.7 14.1 14.5 0.47", "O 132 (Ga2Zn) 2.49 5.95 5.94 5.57 6.13 0.39", "O 104 (Ga2Zn) 2.62 3.14 3.14 3.03 3.23 0.23", "O 142 (Ga3) 2.71 5.74 5.61 5.28 5.79 0.33", "O 144 (InGaZn) 2.79 5.41 4.46 4.14 4.66 0.37", "O 131 (Ga2Zn) 2.81 6.05 5.95 5.62 6.14 0.55", "O 141 (Ga2Zn) 2.94 4.83 4.33 4.14 4.46 0.86", "O 153 (GaZn2) 3.04 3.77 4.19 3.93 4.34 0.65", "O 77 (Ga2Zn) 3.10 4.77 4.04 3.68 4.25 0.12", "Zn 49 (4 O) 3.11 -31.7 27.8 28.2 28.6 0.86", "Ga 41 (4 O) 3.24 -19.8 -18.3 -18.2 -18.9 0.74", "O 112 (Ga2Zn2) 3.27 3.25 2.28 2.12 2.40 0.78", "O 74 (InGa2Zn) 3.31 3.83 2.85 2.68 2.97 0.75", "Ga 32 (4 O) 3.40 18.5 11.8 11.8 12.1 0.55", "O 162 (Ga2Zn) 3.41 4.47 4.92 4.62 5.06 0.50", "O 152 (InZn2, was InZn3) 3.45 -2.62 -5.76 -5.37 -6.01 0.81", "Zn 71 (4 O) 3.46 -13.9 -19.3 -19.5 -20.2 0.73", "Zn 64 (5 O) 3.60 19.2 -13.7 -14.0 -14.0 0.98", "O 126 (Ga3) 3.68 5.03 5.24 4.94 5.42 0.27", "Zn 66 (4 O) 3.73 31.6 -22.5 -22.7 -23.5 0.98", "O 106 (InGa2, was InGa2Zn) 3.78 2.45 3.94 3.71 4.11 0.86", "Ga 39 (4 O) 3.85 -20.9 -22.8 -22.9 -23.6 0.17"]}, "run_times": ["r²SCAN ground state, with core levels and field gradients, in VASP, 2 runs (168 atoms): 504 to 752 s each on 16 vCPUs (Intel Xeon).", "LAK ground state, with core levels and field gradients, in VASP (168 atoms): 754 s on 16 vCPUs (Intel Xeon).", "HSE06 ground state, with core levels and field gradients, in VASP (168 atoms): 2,965 s on 16 vCPUs (Intel Xeon)."]}